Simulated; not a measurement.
{"formula": "MoSnSb", "space_group": "Fddd", "property": "Bader charges", "method": {"name": "r²SCAN, with Bader's analysis of the density", "program": "our DFT code", "known_error": "In our tests on over 100 crystals, our DFT code's and VASP's mean charges of an element differed by 0.01 e in the median, and by about 0.3 e at most, in perchlorates, where our DFT code's match a calculation with all the electrons."}, "notes": ["A Bader charge is not an oxidation state: in a salt it's usually smaller, and in an alloy it also counts how the atoms share the space.", "Our own script averages the atoms' charges, and gives any maximum of the density on a bond between two like atoms of a non-metal or metalloid to those atoms.", "Electrons between the atoms, as in an electride, count as an atom's unless the density has a maximum there.", "The values leave out spin–orbit coupling."], "structure": {"origin_choice": 2, "cell": {"a": 5.708, "b": 9.801, "c": 18.157}, "sites": [["Mo", "16g", 0.125, 0.125, 0.2554], ["Sn", "16g", 0.125, 0.125, 0.5455], ["Sb", "16f", 0.125, 0.2819, 0.125]], "relaxed_in": "r²SCAN", "starting_structure": "a calculated one from the Alexandria database"}, "values": {"mean_charges_e": {"Mo": 0.19, "Sn": 0.04, "Sb": -0.24}, "mean_basin_volumes_Å3": {"Mo": 17.0, "Sn": 22.6, "Sb": 23.9}}, "ground_state": {"method": "r²SCAN", "program": "our DFT code", "energy_above_hull_meV_per_atom": 127, "magnetic_order": "none"}, "run_times": {"this_property": ["Our DFT code, r²SCAN single point with Bader charges (12 atoms, 375 k-points): 9 s on 16 vCPUs (AMD EPYC)."]}}